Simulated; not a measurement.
{"formula": "NiIrCuGa", "space_group": "F-43m", "property": "orbital make-up of the electronic states", "method": {"name": "r²SCAN, with Löwdin's projections of the states", "program": "our DFT code", "known_error": "In our tests on 61 crystals, our DFT code and VASP agreed within 0.05 eV on a centre and 1 point on a share nine times in ten, but another choice of orbitals often changes a share by 10 to 60% of itself, and typically moves a centre by 0.1 eV, or by 0.3 for an early metal's d and 0.7 for a metal's p."}, "notes": ["Our DFT code projects the states on free atoms' orbitals, made orthogonal by Löwdin's method, and our own script averages over energy, so counts and shares are approximate.", "A shell's centre is the mean energy of the middle 80% of its filled states, over all its element's atoms, and its marks are the means around their 10% and 90% points. Its count includes its share of the bonds, so a formally empty shell has one too.", "Energies are from the Fermi level, and states are counted down to −12 eV, or −17 for Ga 4s and Ga 4p. A shell may have gaps between its marks, so its centre is a mean and needn't be a level. Weight in a distant band can pull a mark far out, and the centre too.", "Densities of states are of both spins, and are converged to about 5%, except beside narrow peaks and in dips. Those at the Fermi level are averaged over about 0.1 eV, so beside a steep edge they take in its tail.", "The rest of the states lies in shells that aren't named, such as most elements' outer s, or in no orbital, as between the atoms. Most metals' empty p shells aren't projected on, so their neighbours' counts and shares take in part of that weight.", "These states are calculated without spin–orbit coupling, which would split Ir 5d."], "structure": {"cell": {"a": 5.843}, "sites": [["Ni", "4a", 0, 0, 0], ["Ir", "4b", 0.5, 0.5, 0.5], ["Cu", "4c", 0.25, 0.25, 0.25], ["Ga", "4d", 0.75, 0.75, 0.75]], "relaxed_in": "r²SCAN", "starting_structure": "a calculated one from the Alexandria database"}, "values": {"filled_shells": {"Ni 3d": {"electrons_per_atom": 8.9, "centre_eV": -1.6, "lower_mark_eV": -3.6, "upper_mark_eV": -0.5}, "Ir 5d": {"electrons_per_atom": 8.2, "centre_eV": -2.87, "lower_mark_eV": -5.3, "upper_mark_eV": -0.6}, "Cu 3d": {"electrons_per_atom": 9.7, "centre_eV": -2.78, "lower_mark_eV": -4.3, "upper_mark_eV": -1.1}, "Ga 4s": {"electrons_per_atom": 1.2, "centre_eV": -7.64, "lower_mark_eV": -9.7, "upper_mark_eV": -2.9}, "Ga 4p": {"electrons_per_atom": 2.5, "centre_eV": -4.33, "lower_mark_eV": -7.1, "upper_mark_eV": -1.5}}, "states_at_the_fermi_level_per_eV_per_atom": 0.42, "mean_states_per_eV_per_atom_in_ranges_from_the_fermi_level": {"−1.5 to 0 eV": 1.38, "−0.3 to 0 eV": 0.6, "0 to 0.3 eV": 0.25, "0 to 1.5 eV": 0.34}, "shares_at_the_fermi_level_percent": {"Ni 3d": 40, "Ir 5d": 36, "Cu 3d": 10, "Ga 4p": 6, "Ga 4s": 1, "the rest": 7}, "states_at_the_fermi_level_per_eV_per_atom_of_its_element": {"Ni 3d": 0.66, "Ir 5d": 0.61, "Cu 3d": 0.17, "Ga 4s": 0.019, "Ga 4p": 0.1}}, "ground_state": {"method": "r²SCAN", "program": "our DFT code", "energy_above_hull_meV_per_atom": 26, "magnetic_order": "none"}, "notes_on_the_results": {"notes": ["Within 1.5 eV of the Fermi level the density of states, per eV and atom and averaged over about 0.1 eV, is highest (2.85) at the lower end of that range. Within 1.5 eV of the Fermi level it is lowest (0.21) at +0.20 eV."]}, "run_times": {"this_property": ["Our DFT code, r²SCAN single point with density of states (4 atoms, 11×11×11 k-mesh, 19×19×19 k-mesh for the density of states): 22 s on 4 vCPUs (AMD EPYC)."]}}